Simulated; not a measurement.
{"title": "Sb dissolved in Al₃Sc", "series": ["Guests in Al₃Sc, on the Al site", "Guests in Al₃Sc, on the Sc site", "Sb in intermetallic compounds, on a host atom's site"], "method": "Plane-wave PAW DFT in our DFT code, in a neutral periodic cell of the ideal crystal, of fixed size, at 0 K, with no zero-point energy or spin–orbit coupling. The learned potential PET-OMat-S 1.0 proposed starting structures, and gives none of the values. r²SCAN relaxed them with quicker settings: a 2×2×2 k-mesh, a smearing of 0.2 eV, coarser grids, larger cores for a host's late metals, and plane waves that fade out around 390 eV. r²SCAN's energies are single points at those structures, on a 6×6×6 mesh (interpolated from a coarser one) with that cutoff at 390 eV and a search for lower electronic and magnetic states, and are extrapolated from a smearing of 0.1 eV to none. PBEsol, RPBE and optB86b-vdW gave single points on the coarse mesh, with spin only where r²SCAN has moments and with those structures stretched to each one's own lattice, and take r²SCAN's correction for the mesh.", "definitions": "A solution energy is that of putting one guest atom in the crystal, and is positive where that costs energy. The guest comes from rhombohedral Sb. A removed host atom goes to a reservoir at either of two limits. Each is where the host meets that pure element (face-centred cubic Al; hexagonal close-packed Sc) or, if that comes first, where the other element's vacancies cost nothing. Each method has its own limits, which are named as in r²SCAN. These are outer bounds, which ignore antisites, the host's other compounds and any that the guest would form. A relaxation volume is by how much the defect would swell a free crystal, from the cell's pressure. The strain energy is roughly what that swelling would take off the solution energy, and hasn't been taken off. A route's highest saddle includes the making of any vacancy, and so is its activation energy in equilibrium, along its easiest direction. Routes and sites that aren't listed aren't compared, and may be lower.", "known_errors": "These solution energies haven't been checked against measurements. In compounds, activation energies were on average 51% off the measured ones, and 9 of 10 were too high. That misses our mark for the values. In tests, a final mesh 1.6 times as dense moved 9 solution energies by 0.03 eV on average (0.9% of their size, and 0.06 eV at most). Cells of twice the size moved 15 solution energies by 0.05 eV on average (1.4% of their size, and 0.19 eV at most). VASP in our DFT code's place moved 9 solution energies by 0.01 eV on average (0.3% of their size, and 0.03 eV at most).", "host": {"name": "Al₃Sc", "structure": "Cu₃Au type", "space_group": "Pm-3m (221)", "r²SCAN lattice constants, Å": [4.087, 4.087, 4.087], "r²SCAN bulk modulus, GPa": 94, "supercell": "108 sites, at least 12.26 Å from their images", "formation energy, eV per atom": {"r²SCAN": -0.49, "PBEsol": -0.47, "RPBE": -0.44, "optB86b-vdW": -0.48}, "r²SCAN mean Bader charges, e": {"Al": -0.42, "Sc": 1.25}, "r²SCAN chemical potentials, in eV from the pure elements'": {"Al-rich": {"Al": 0.0, "Sc": -1.97}, "Sc-rich": {"Al": -0.66, "Sc": 0.0}}}, "sites": {"on the Al site": {"solution energy, eV": {"against pure Al": {"r²SCAN": 0.9, "PBEsol": 0.72, "RPBE": 0.88, "optB86b-vdW": 0.86}, "Al-rich": {"r²SCAN": 0.9, "PBEsol": 0.72, "RPBE": 0.88, "optB86b-vdW": 0.86}, "Sc-rich": {"r²SCAN": 0.25, "PBEsol": 0.08, "RPBE": 0.3, "optB86b-vdW": 0.22}}, "agreement": "r²SCAN, PBEsol, RPBE and optB86b-vdW put its value against pure Al from 0.72 to 0.90 eV, a spread of 20% of r²SCAN's value.", "in r²SCAN": {"guest's nearest atoms' distances, Å": {"Sc": [2.89, 2.89, 2.89, 2.89], "Al": [2.99, 2.99, 2.99, 2.99, 2.99, 2.99, 2.99, 2.99]}, "guest's Bader charge, e": -1.59, "guest's Bader volume, Å³": 29.3, "guest's moment, μB": 0.0, "relaxation volume, Å³": 7.8, "those distances in the perfect crystal, Å": {"Al": [2.89, 2.89, 2.89, 2.89, 2.89, 2.89, 2.89, 2.89], "Sc": [2.89, 2.89, 2.89, 2.89]}, "guest's distance from the site, Å": 0.0, "largest move of a host atom, Å": 0.1, "strain energy of the fixed cell, eV": 0.01, "atoms around the guest (x y z from it, Å)": "Sc -2.04 2.04 0.00; Sc -2.04 -2.04 0.00; Sc 2.04 -2.04 0.00; Sc 2.04 2.04 0.00; Al -2.12 0.00 2.11; Al 0.00 2.12 2.11; Al 0.00 -2.12 2.11; Al 2.12 0.00 2.11; Al 0.00 2.12 -2.11; Al -2.12 0.00 -2.11; Al 0.00 -2.12 -2.11; Al 2.12 0.00 -2.11"}}, "on the Sc site": {"solution energy, eV": {"against pure Sc": {"r²SCAN": 4.44, "PBEsol": 4.01, "RPBE": 3.87, "optB86b-vdW": 4.14}, "Al-rich": {"r²SCAN": 2.48, "PBEsol": 2.12, "RPBE": 2.12, "optB86b-vdW": 2.22}, "Sc-rich": {"r²SCAN": 4.44, "PBEsol": 4.01, "RPBE": 3.87, "optB86b-vdW": 4.14}}, "agreement": "r²SCAN, PBEsol, RPBE and optB86b-vdW put its value against pure Sc from 3.87 to 4.44 eV, a spread of 13% of r²SCAN's value.", "in r²SCAN": {"guest's nearest atoms' distances, Å": {"Al": [2.91, 2.91, 2.91, 2.91, 2.91, 2.91, 2.91, 2.91, 2.91, 2.91, 2.91, 2.91]}, "guest's Bader charge, e": -1.18, "guest's Bader volume, Å³": 26.6, "guest's moment, μB": 0.0, "relaxation volume, Å³": 10.3, "those distances in the perfect crystal, Å": {"Al": [2.89, 2.89, 2.89, 2.89, 2.89, 2.89, 2.89, 2.89, 2.89, 2.89, 2.89, 2.89]}, "guest's distance from the site, Å": 0.0, "largest move of a host atom, Å": 0.04, "strain energy of the fixed cell, eV": 0.02, "atoms around the guest (x y z from it, Å)": "Al 0.00 -2.06 -2.06; Al -2.06 0.00 -2.06; Al 0.00 2.06 -2.06; Al 2.06 0.00 -2.06; Al -2.06 -2.06 0.00; Al -2.06 2.06 0.00; Al 2.06 2.06 0.00; Al -2.06 0.00 2.06; Al 0.00 2.06 2.06; Al 2.06 -2.06 0.00; Al 0.00 -2.06 2.06; Al 2.06 0.00 2.06"}}}, "compared": {"Al-rich": {"lowest of these sites": {"r²SCAN": "Al site", "PBEsol": "Al site", "RPBE": "Al site", "optB86b-vdW": "Al site"}, "each route's highest saddle over the guest on its lowest site, eV": {"by Al vacancies": {"r²SCAN": 2.23, "PBEsol": 2.25, "RPBE": 1.95, "optB86b-vdW": 2.07}}}, "Sc-rich": {"lowest of these sites": {"r²SCAN": "Al site", "PBEsol": "Al site", "RPBE": "Al site", "optB86b-vdW": "Al site"}, "each route's highest saddle over the guest on its lowest site, eV": {"by Al vacancies": {"r²SCAN": 1.58, "PBEsol": 1.62, "RPBE": 1.37, "optB86b-vdW": 1.43}}}}, "run_times": ["r²SCAN relaxation of the perfect supercell, in our DFT code (108 atoms): 33 s on 16 vCPUs (AMD EPYC).", "r²SCAN single points at the full cutoff, on the fine mesh with a search for lower electronic states, and on the coarse mesh, in our DFT code (108 atoms): 453 s on 16 vCPUs (AMD EPYC).", "single points in PBEsol, RPBE, optB86b-vdW, in our DFT code (108 atoms): 71 s on 8 vCPUs (AMD EPYC).", "relaxations of a reference crystal or molecule in each functional, in our DFT code, 8 runs (1 to 6 atoms): 5 to 56 s each on 8 vCPUs (AMD EPYC, Intel Xeon).", "a search for single sites' forms with the learned potential PET-OMat-S 1.0, which only proposes structures, 2 runs (108 atoms): 39 to 56 s each on 4 vCPUs (Intel Xeon).", "r²SCAN relaxations of one site, in our DFT code, 2 runs (108 atoms): 59 to 72 s each on 8 vCPUs (AMD EPYC 9755, Intel Xeon 6975P-C).", "r²SCAN single points at the full cutoff, on the fine mesh with a search for lower electronic states, and on the coarse mesh, in our DFT code, 2 runs (108 atoms): 25 to 28 s each on one H100.", "single points in PBEsol, RPBE, optB86b-vdW, in our DFT code, 2 runs (108 atoms): 9 to 11 s each on one H100."]}